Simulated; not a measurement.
{"formula": "K2Ag(CO3)2", "space_group": "C2/m", "property": "band gap and magnetic moments under pressure", "method": {"name": "r²SCAN, from cells of slightly less and more volume with the shape and atoms relaxed, at 0 K", "program": "dft", "known_error": "In our tests of r²SCAN on nine mostly stiff crystals without moments, the gap's dE/d ln V was on average 1.0 eV from the measured one and its dE/dP 7 meV per GPa, though a soft crystal's error per GPa can be many times that, and those tests say nothing of a magnet's slopes."}, "notes": ["The remaining notes are on the crystal's structure and ground state.", "r²SCAN can choose the wrong magnetic order, or give one to a crystal that really has none."], "caution": "Some of these results are doubtful; see the notes after them.", "values": {"gap_slope_with_pressure_meV_per_GPa": 7.4, "gap_slope_with_log_volume_eV": -0.18, "least_direct_gap_slope_with_log_volume_eV": -0.34, "log_moment_slope_with_log_volume": -0.17, "hydrostatic_bulk_modulus_GPa": 24.3}, "structure": {"cell": {"a": 10.773, "b": 5.101, "c": 6.293, "beta": 114.6}, "sites": [["K", "4i", 0.1909, 0, 0.6905], ["Ag", "2a", 0, 0, 0], ["C", "4i", 0.4885, 0, 0.2296], ["O", "4i", 0.3611, 0, 0.1489], ["O", "8j", 0.061, 0.2846, 0.2764]], "relaxed_in": "r²SCAN", "starting_structure": "a calculated one from the Alexandria database"}, "ground_state": {"method": "r²SCAN", "program": "dft", "energy_above_hull_meV_per_atom": 0, "band_gap_eV": 0.46, "magnetic_order": "antiferromagnetic"}, "notes_on_the_results": {"notes": ["With 2% less and more volume (steps of 0.02 in ln V), and the shape and atoms relaxed, in the same magnetic order, the pressure changes by +0.50 and −0.47 GPa, which is a bulk modulus of 24.3 GPa. Each 1% of volume changes a by 0.82%, b by 0.02% and c by 0.38%, and the angles too.", "The r²SCAN gap changes by 0 meV when squeezed and by −7 meV when stretched, so dE/d ln V is −0.18 eV and dE/dP is 7.4 meV per GPa. The two sides differ, so that slope is rough.", "The least direct gap changes by +7 meV when squeezed and by −6 meV when stretched, so its dE/d ln V is −0.34 eV and its dE/dP is 13.8 meV per GPa.", "The integral of the spin density's size, which is 0.05 μB per atom, changes by +0.34% when squeezed and by −0.36% when stretched, so d ln m/d ln V is −0.17.", "A slope of under 1 eV in the volume is within the method's error, so even its sign is unsure.", "The remaining notes are on the crystal's structure and ground state.", "In r²SCAN, a gap as narrow as this crystal's is often half the real one, or less."]}, "run_times": {"this_property": ["r²SCAN relaxation in a fixed cell, 11 runs (22 atoms, 140 k-points, spin-polarised): from 24 s (5 steps) to 1.7 min (6 steps) on 16 vCPUs, summing to 11 min.", "r²SCAN single point with band energies, 3 runs (22 atoms, 140 k-points, spin-polarised): from 15 s (bands at 95 k-points) to 45 s (bands at 96 k-points) on 16 vCPUs, summing to 92 s.", "Together these used 3.4 vCPU-hours."]}}